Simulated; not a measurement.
{"film": "amorphous InGaZnO₄ (cooled at 3 K/ps)", "defect": "one added H", "method": "Plane-wave PAW DFT in VASP 6.6.1, with the potentials In_d, Ga_d_GW, Zn, O and H, at 450 eV, in a periodic amorphous cell of about 72 metal atoms, made self-consistent at the one k-point (¼, ¼, ¼). Each run begins with a rough one in PBEsol, which in a charged cell gives a BRMIX warning, as it starts from neutral atoms. Every run is a single point at a structure that r²SCAN relaxed in our DFT code, in a cell that a learned potential had quenched. A defect's structure is a minimum from a search about one site. It needn't be the lowest there, nor its charge the stable one. The cell has one defect for about 100 O, and a uniform background cancels any charge. Its O are matched to the perfect film's by the least movement, which also names any vacant site, and a distance from the defect is from the nearest of that site and its H. r²SCAN and LAK are meta-GGAs, and HSE06 is a screened hybrid. A quadrupole coupling, as NMR sees it, is C_Q = eQV_zz/h, where V_zz is the largest principal value in size of the electric field gradient at the nucleus, with the atoms at rest and no spin. η is that tensor's asymmetry, from 0 to 1, and near 1 the sign of C_Q means little. Q is 2.85783 for ²H, −25.58 for ¹⁷O, 772 for ¹¹⁵In, 107 for ⁷¹Ga and 122 for ⁶⁷Zn, in mb (Pyykkö, Mol. Phys. 116, 1328, 2018), the last good to 8%. The cores are frozen, so their polarisation is left out. The atoms described are any H, any hydroxyl's O, the nearest metal to any H on metal and, where electrons are trapped, the nearby metal or pair of metals whose spheres gain most s electrons in r²SCAN. Beside an H, those must also match the metals that hold the electrons in our DFT code. If that leaves no O or no metal, the most changed one is added, which is that within 4 Å whose 1s level the defect moves most, up or down. In, Ga and Zn count as bonded to O within 2.65, 2.35 and 2.5 Å, and to H within 2.45, 2.2 and 2.25, and H to O within 1.3.", "film's_making": "The film is modelled by 8 cubic, periodic and stoichiometric cells of 168 atoms, with no surface and no hydrogen of their own. A learned potential cooled each from a melt, at 3 K/ps from 1,900 to 700 K, at no pressure. r²SCAN relaxed the cells to zero pressure, though a cube keeps a shear stress of about 1 GPa, and aged them: it put a vacancy (neutral, and +2) or a proton at each O, or a hydride beside each metal atom, relaxed, undid that and relaxed again, and kept any form that was over 0.04 eV lower with no O–O or metal–metal bond. A wider search can still find lower ones. A sputtered or ALD film isn't made so, and its structure may differ.", "known_errors": "Against PySCF's r²SCAN with all electrons in 11 small molecules, the gradients at In, Ga and Zn were on average 10 to 12% too small with the usual potentials, and 2 to 4% with semicore ones, which free the next s and p shells. With either they were about 4% too small at O, and 3% too large at H. In four cells of amorphous InGaZnO₄, semicore potentials raised In's by 10%, Ga's by 9% and Zn's by 4%. No value here is corrected for that. In five defects' cells with the usual potentials, a cutoff of 600 eV or four k-points moved an element's in r²SCAN by under 1% on average. No larger cell was tried, and no second code has repeated a film.", "lab_check": "Against seven measured couplings of Zn, Ga and O in crystalline oxides and hydroxides, r²SCAN's median miss was 20%, which misses our bar of 15%, LAK's 20% and HSE06's 18%. r²SCAN's were 20 to 26% too small at three Ga, 43% at the one Zn, and up to 17% too large at three O. With semicore potentials, which we tried afterwards, its median miss was 18%. We found none at In or H, or in a film.", "series": "Quadrupole couplings: added H atoms in amorphous InGaZnO₄ (cooled at 3 K/ps)", "cell": {"name": "cell 6, site 148", "atoms_with_no_defect": "In24 Ga24 Zn24 O96", "side_Å": 12.9, "film's_density_g/cm³": 5.88}, "charge": "−1", "hydrogen_is": "H on metal", "atoms_within_4_Å_of_the_defect_or_described_below,_by_their_numbers_in_this_cell,_xyz_in_Å": "H 168: 0.00 0.00 0.00; In 3: 1.36 -0.33 1.10; Zn 56: -2.30 0.44 -0.81; O 127: -2.22 0.13 1.11; O 140: 1.21 -1.22 -1.82; O 116: 1.83 1.77 0.91; O 118: 0.05 -1.28 2.56; Ga 27: -1.68 -1.42 1.93; O 108: -1.54 -2.53 0.41; In 13: -0.70 -2.26 -2.00; Ga 34: 1.65 0.40 -2.60; O 148: -2.00 -0.69 -2.33; O 82: 1.98 -2.41 0.77; Ga 33: 0.49 2.68 1.74; O 100: -1.00 3.00 0.76; O 154: 0.55 1.86 -2.71; O 139: 3.06 0.90 -1.48; In 16: -0.44 3.25 -1.30; O 147: -2.17 2.20 -1.81; O 99: 0.26 1.71 3.33; Ga 32: 2.40 -2.66 -1.16; In 11: 0.29 -3.68 0.88; Ga 44: 2.80 2.51 -0.57; O 120: 2.94 -0.53 2.51; O 86: 0.61 -3.73 -1.22", "about_this_form": ["This form came from a search for H on metal, which usually isn't the lowest at this charge: in r²SCAN a hydroxyl beside a metal–metal bond is often lower.", "The film doesn't go back once this defect is undone, so its changes include a lasting rearrangement."], "nuclei": [{"nucleus": "²H of atom 168", "is": "an H on metal", "neighbours_(and_how_many_O_each_metal_has)": "In at 1.78 Å (4 O); nearest O at 2.49 and 2.50 Å", "C_Q_MHz": {"r²SCAN": 0.053, "LAK": 0.055, "HSE06": 0.055}, "η": {"r²SCAN": 0.08, "LAK": 0.08, "HSE06": 0.08}}, {"nucleus": "¹⁷O of atom 140", "is": "the most changed O within 4 Å", "neighbours_(and_how_many_O_each_metal_has)": "Ga at 1.86 Å (4 O), Ga at 1.98 Å (6 O), In at 2.19 Å (6 O)", "from_the_defect_Å": 2.5, "in_the_perfect_film": "Ga at 1.92 Å (4 O), Ga at 2.13 Å (6 O), In at 2.30 Å (6 O), In at 2.37 Å (5 O)", "moved_from_there_Å": 0.62, "in_the_perfect_film_in_r²SCAN": {"C_Q_MHz": -2.16, "η": 0.26}, "C_Q_MHz": {"r²SCAN": 5.33, "LAK": 5.16, "HSE06": 5.48}, "η": {"r²SCAN": 0.4, "LAK": 0.42, "HSE06": 0.4}}, {"nucleus": "¹¹⁵In of atom 3", "is": "the nearest metal to an H on metal", "neighbours": "O at 2.13, 2.16, 2.18 and 2.19 Å; H at 1.78 Å; nearest metal Zn at 3.13 Å", "from_the_defect_Å": 1.78, "in_the_perfect_film": "O at 2.05, 2.11, 2.14, 2.14 and 2.37 Å; nearest metal Ga at 3.15 Å", "moved_from_there_Å": 0.37, "in_the_perfect_film_in_r²SCAN": {"C_Q_MHz": -259, "η": 0.7}, "C_Q_MHz": {"r²SCAN": 389, "LAK": 386, "HSE06": 407}, "η": {"r²SCAN": 0.93, "LAK": 0.94, "HSE06": 0.94}}], "other_atoms_within_4_Å": {"columns": "the atom (and its neighbours), its distance from the defect in Å, C_Q in MHz in the perfect film in r²SCAN, the same here in r²SCAN, LAK and HSE06, and η here in r²SCAN", "rows": ["Zn 56 (4 O) 2.47 -16.6 23.4 24.0 24.1 0.90", "O 127 (InGaZn) 2.49 3.41 4.69 4.32 4.91 0.40", "O 116 (InGa2) 2.70 5.48 5.01 4.72 5.21 0.44", "O 118 (InGaZn) 2.86 4.11 -3.68 -3.49 -3.83 0.78", "Ga 27 (4 O) 2.93 10.6 11.6 11.6 12.1 0.38", "O 108 (In2Ga2) 2.99 2.58 3.41 3.25 3.53 0.39", "In 13 (6 O) 3.10 -241 -256 -254 -269 0.81", "Ga 34 (4 O) 3.11 11.5 -13.1 -13.2 -13.8 0.95", "O 148 (InGaZn) 3.15 5.84 6.03 5.56 6.26 0.43", "O 82 (In3Ga) 3.21 2.55 2.21 2.16 2.27 0.78", "Ga 33 (4 O) 3.23 -11.8 -13.2 -13.1 -13.7 0.33", "O 100 (In2Ga) 3.26 5.94 5.01 4.67 5.24 0.08", "O 154 (InGaZn) 3.33 5.40 5.12 4.78 5.33 0.84", "O 139 (Ga2Zn) 3.51 5.22 5.40 5.03 5.59 0.04", "In 16 (5 O) 3.53 163 -262 -260 -274 0.56", "O 147 (InGaZn2) 3.58 1.56 -2.56 -2.48 -2.64 0.78", "O 99 (InGaZn2) 3.75 -3.44 -3.20 -3.04 -3.35 0.93", "Ga 32 (6 O) 3.77 13.5 10.6 10.6 10.8 0.57", "In 11 (5 O) 3.80 -229 -223 -221 -236 0.76", "Ga 44 (5 O) 3.80 -6.7 10.5 10.5 10.9 0.27", "O 120 (In2Ga) 3.90 3.82 4.10 3.75 4.35 0.39", "O 86 (In3Ga) 3.97 2.06 2.36 2.15 2.48 0.59"]}, "run_times": ["r²SCAN ground state, with core levels and field gradients, in VASP, 2 runs (168 to 169 atoms): 491 to 799 s each on 16 vCPUs (AMD EPYC).", "LAK ground state, with core levels and field gradients, in VASP (169 atoms): 1,004 s on 16 vCPUs (Intel Xeon).", "HSE06 ground state, with core levels and field gradients, in VASP (169 atoms): 3,421 s on 16 vCPUs (Intel Xeon)."]}